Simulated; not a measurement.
{"formula": "Cd4SiS6", "space_group": "Cc", "property": "Seebeck coefficient against doping and temperature", "of": {"carriers": "holes"}, "method": {"name": "Boltzmann equation at a constant relaxation time, on HSE06's bands with spin–orbit coupling, as our own script fitted them to its levels and r²SCAN's", "program": "The DFT code and BoltzTraP2 26.3.1", "known_error": "In our only tests with gaps over 1 eV in r²SCAN, on three oxides and TiCoSb, whose gaps reach 2.2 eV, it fell short of all 14 measured coefficients, typically by a third. Our checks add no k-points between the lines that a note describes, so a value can occasionally be off by several times what they show, above all where many bands cross near an edge, as in a supercell."}, "notes": ["Each mass is that of one parabolic band with as many holes and the same conductivity or Seebeck coefficient.", "The values without an axis are for grains of all orientations side by side. In so low a symmetry the axes are the conductivity's principal ones, which are found anew at each doping and temperature.", "While one sign of carrier conducts, the coefficient depends on how the relaxation time changes with energy, and not on its length. The second set of values has scattering in proportion to the density of states, which in doped crystals missed measurements by more, nearly always falling short, and sometimes had the wrong sign.", "Doping only moves the Fermi level in the static crystal's bands, which is crude at 10²¹ per cm³. Phonon drag and polarons are left out, and whether the crystal can be so doped or so heated isn't calculated.", "The remaining notes are on the crystal's structure and ground state.", "The gap in r²SCAN is typically 20 to 30% too narrow, by our tests."], "values": {"net_doping_per_cm3": [1e+18, 1e+19, 1e+20, 1e+21], "seebeck_coefficient_microvolt_per_K": {"300 K": [601, 405, 221, 94], "600 K": [718, 520, 326, 153], "900 K": [774, 576, 379, 190]}, "seebeck_coefficient_with_scattering_by_density_of_states_microvolt_per_K": {"300 K": [508, 312, 138, 34], "600 K": [628, 430, 238, 85], "900 K": [696, 498, 302, 126]}, "seebeck_coefficient_by_axis_microvolt_per_K": {"best conducting": {"300 K": [583, 387, 234, 84], "600 K": [718, 520, 324, 146], "900 K": [771, 573, 376, 187]}, "second": {"300 K": [624, 426, 206, 87], "600 K": [706, 508, 315, 149], "900 K": [770, 572, 375, 191]}, "third": {"300 K": [592, 396, 228, 141], "600 K": [752, 554, 360, 176], "900 K": [792, 594, 396, 199]}}, "conductivity_over_relaxation_time_1e18_per_ohm_m_s": {"300 K": [0.018, 0.18, 1.7, 14], "600 K": [0.015, 0.15, 1.4, 13], "900 K": [0.012, 0.12, 1.2, 11]}, "conductivity_over_relaxation_time_by_axis_1e18_per_ohm_m_s": {"best conducting": {"300 K": [0.025, 0.25, 2.3, 20], "600 K": [0.02, 0.2, 1.9, 17], "900 K": [0.016, 0.16, 1.6, 14]}, "second": {"300 K": [0.023, 0.23, 2.3, 16], "600 K": [0.018, 0.18, 1.7, 14], "900 K": [0.014, 0.14, 1.4, 13]}, "third": {"300 K": [0.0069, 0.068, 0.61, 6.6], "600 K": [0.0066, 0.065, 0.65, 6.8], "900 K": [0.0062, 0.062, 0.61, 6.0]}}, "fermi_level_below_the_valence_band_top_eV": {"300 K": [-0.11, -0.05, 0.02, 0.13], "600 K": [-0.29, -0.17, -0.05, 0.1], "900 K": [-0.5, -0.32, -0.14, 0.06]}, "conductivity_mass_in_electron_masses": {"300 K": [1.5, 1.6, 1.6, 2.0], "600 K": [1.9, 1.9, 2.0, 2.2], "900 K": [2.3, 2.3, 2.3, 2.6]}, "seebeck_mass_in_electron_masses": {"300 K": [2.3, 2.3, 2.5, 3.3], "600 K": [2.9, 2.9, 2.9, 3.1], "900 K": [2.9, 2.9, 2.9, 2.9]}, "highest_power_factor_over_relaxation_time_1e10_W_per_m_K2_s": {"300 K": 12, "600 K": 30, "900 K": 40}, "doping_at_that_power_factor_per_cm3": {"300 K": 1e+21, "600 K": 1e+21, "900 K": 1e+21}, "seebeck_coefficient_at_that_power_factor_microvolt_per_K": {"300 K": 94, "600 K": 153, "900 K": 190}, "with_a_coefficient_of_at_least_100_microvolt_per_K": {"highest_power_factor_over_relaxation_time_1e10_W_per_m_K2_s": {"300 K": 12}, "doping_at_that_power_factor_per_cm3": {"300 K": 8e+20}, "seebeck_coefficient_at_that_power_factor_microvolt_per_K": {"300 K": 101}}, "gap_of_these_bands_eV": 2.55}, "structure": {"cell": {"a": 12.432, "b": 7.097, "c": 12.457, "beta": 110.54}, "sites": [["Cd", "4a", 0, 0.0774, 0], ["Cd", "4a", 0.1319, 0.3023, 0.3446], ["Cd", "4a", 0.3167, 0.3879, 0.6926], ["Cd", "4a", 0.3441, 0.1056, 0.0043], ["Si", "4a", 0.0674, 0.23, 0.7549], ["S", "4a", 0.1116, 0.4719, 0.6768], ["S", "4a", 0.1373, 0.0131, 0.2068], ["S", "4a", 0.1405, 0.2703, 0.9354], ["S", "4a", 0.3222, 0.2485, 0.507], ["S", "4a", 0.3863, 0.2617, 0.2031], ["S", "4a", 0.4485, 0.2707, 0.8862]], "relaxed_in": "r²SCAN", "starting_structure": "a measured one from the Crystallography Open Database"}, "ground_state": {"method": "r²SCAN", "program": "dft", "energy_above_hull_meV_per_atom": 0, "magnetic_order": "none"}, "notes_on_the_results": {"notes": ["The bands are r²SCAN's, corrected by a fit to HSE06's own levels at 36 k-points. Near the edges the fit misses a point that is left out of it by about 2 meV, on average.", "The bands have a gap of 2.55 eV, against a gap of 1.97 eV in r²SCAN with spin–orbit coupling.", "Within 0.3 eV of their top, the valence bands have maxima at Γ (one valley), at Γ (one valley, 0.04 eV lower), at Γ (one valley, 0.12 eV lower), at Γ (one valley, 0.15 eV lower) and further off at other points. Valleys with a barrier of under 15 meV between them count as one. Where two bands cross, the interpolation can make the crossing look like a valley.", "The sums count the calculated bands' states within 1.2 eV of the band edges, with BoltzTraP2's limit on the Fermi function's argument (fd._FD_XMAX) set to 60. For the second set, our script finds the mean squared velocity at each energy in bins of 0.005 meV, on up to eight randomly shifted k-meshes.", "BoltzTraP2 interpolated the bands from 339 k-points that symmetry leaves distinct, and misses further points near the edges by about 1 meV. The crystal's lattice planes lie up to 11.7 Å apart, so each k-point near a band edge was put on a line of 12 across the zone, at right angles to those planes. As a check, the sums were repeated with lines of half as many, and with a Fourier series that is smoother from one line to the next, each time with other random shifts. That changes the given tables of Seebeck coefficients and conductivities by 2% or less, with a coefficient's size taken as at least 86 μV/K and at most 500.", "The highest power factor is sought among the dopings of 10¹⁷ to 10²¹ per cm³ that give the coefficient the carriers' own sign, and leave the Fermi level within 0.5 eV of the gap. At 300, 600 and 900 K it is still rising at one of those limits. At 300 K its coefficient is under 100 μV/K in size, so the carriers' own conduction of heat would leave a poor thermoelectric."]}, "run_times": {"this_property": ["r²SCAN+SOC single point with band energies, 5 runs (22 atoms, 24 k-points): from 27 s (bands at 4 k-points) to 2.7 min (bands at 67 k-points) on 16 vCPUs (Intel Xeon), summing to 7.6 min.", "Gaussian-process model of a hybrid's correction to the bands, 3 runs: 1 to 2 s each on 4 vCPUs (Intel Xeon), summing to 4 s.", "HSE06+SOC single point with band energies, 5 runs (22 atoms, 15 k-points, bands at 6 k-points, light settings): 4.2 to 7.5 min each on 32 vCPUs (Intel Xeon), summing to 30 min.", "r²SCAN+SOC single point with band energies, 4 runs (22 atoms, 24 k-points): from 1.9 min to 4.6 min (both of those: bands at 61 k-points) on 16 vCPUs (Intel Xeon), summing to 13 min.", "BoltzTraP2, band interpolation and Boltzmann transport, 3 runs (22 atoms, 30 bands): from 32 s (234 irreducible k-points) to 33 s (339 irreducible k-points) on 4 vCPUs (AMD EPYC), summing to 97 s.", "BoltzTraP2, band interpolation and search for valleys (22 atoms, 30 bands, 100 irreducible k-points): 4 s on 4 vCPUs (AMD EPYC).", "Together these used 22 vCPU-hours."]}}